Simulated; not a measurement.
{"formula": "SrBi2Ta2O9", "space_group": "Cmc2_1", "property": "a dopant's or impurity's charge states, levels and formation energy", "of": {"defect": "Ni on Ta's site"}, "series": ["Guests on Ta's site in SrBi2Ta2O9 (Cmc2_1)", "Ni on Ta's site in different crystals"], "results": {"r²SCAN": {"method": {"name": "r²SCAN supercell at one k-point, searched from several starting structures in PBEsol, corrected for its size, and set against HSE06's band edges", "program": "VASP 6.6.1 for the supercells and the alignment of the band edges, and our DFT code for the host's permittivities, gap in HSE06 and competing phases, with our own scripts for the search, the relaxations and the size correction", "known_error": "As it's run here, against 45 measured levels of 3d metals on a site (19 in Si or Ge), this method was 0.21 eV off on average, or 17% of the gap (101% at worst), and mostly too high, where guessing mid-gap is 24% off. Any that it didn't find in the gap (8) count as at its edge. That missed our pass mark, since it often mistook the change from one guest to another. As it's run here, 30 levels of 3d metals were 0.19 eV from measured ones on average, or 22% of their mean depth, and mostly too high. Any that it didn't find in the gap (1) count as at its edge. The tests of the method as it's run here weren't blind: the calculation, and our rules for which values count, were refined after results on those cases had been seen, though nothing was fitted to them. With earlier builds and no larger supercell, a blind test passed our mark on 28 levels of Ti to Cu, nearly all in tetrahedral semiconductors, whose depths were 0.18 eV from measured ones on average (21% of the mean depth), though both in gaps of over 3.5 eV were 0.8 eV too high. Formation energies were checked only for 8 interstitial 3d metals in Si, and were 0.43 eV (16%) from measured ones on average, and mostly too low.", "formation_energies": "They are VASP's, and aren't shifted to our DFT code's, since no repeat in that code gave one. Only one of the host's elements is set by our DFT code's formation energy of the host. VASP's PAW files here are lighter, and on 247 binary compounds such files' formation energies differed from our DFT code's by 2% on average, but by up to 0.6 eV an ion in oxides."}, "values": {"stable_charges": null, "transition_levels": null, "formation_energy_with_fermi_level_at_valence_band_top_eV": null, "formation_energy_with_fermi_level_in_mid_gap_eV": null}}, "HSE06": {"method": {"name": "HSE06 supercell at one k-point, with the atoms relaxed from where r²SCAN left them after a search in PBEsol, and also from where the other hybrid did, and corrected for its size", "program": "Our DFT code, after the semilocal runs in VASP 6.6.1, with our own scripts for the search, the relaxations and the size correction", "known_error": "As it's run here, against 45 measured levels of 3d metals on a site (19 in Si or Ge), this method was 0.18 eV off on average, or 16% of the gap (101% at worst), where guessing mid-gap is 24% off. Any that it didn't find in the gap (7) count as at its edge. That missed our pass mark, since it often mistook the change from one guest to another. As it's run here, 30 levels of 3d metals were 0.18 eV from measured ones on average, or 21% of their mean depth. Any that it didn't find in the gap (5) count as at its edge. The tests of the method as it's run here weren't blind: the calculation, and our rules for which values count, were refined after results on those cases had been seen, though nothing was fitted to them."}, "values": {"stable_charges": null, "transition_levels": null}}, "DD-RSH-CAM": {"method": {"name": "DD-RSH-CAM supercell at one k-point, with the atoms relaxed from where r²SCAN left them after a search in PBEsol, and corrected for its size", "program": "Our DFT code, after the semilocal runs in VASP 6.6.1, with our own scripts for the search, the relaxations and the size correction", "known_error": "As it's run here, against 42 measured levels of 3d metals on a site (19 in Si or Ge), this method was 0.23 eV off on average, or 19% of the gap (89% at worst), where guessing mid-gap is 24% off. Any that it didn't find in the gap (7) count as at its edge. That missed our pass mark, since it often mistook the change from one guest to another. It gave no value for 3 more. As it's run here, 27 levels of 3d metals were 0.44 eV from measured ones on average, or 51% of their mean depth. We count that as a miss. Any that it didn't find in the gap (7) count as at its edge. It gave no value for 3 more, which may be the harder ones. The tests of the method as it's run here weren't blind: the calculation, and our rules for which values count, were refined after results on those cases had been seen, though nothing was fitted to them."}, "values": {"stable_charges": null, "transition_levels": null}}}, "explaining_quantities": {"about": "These are for the first supercell, and the charges that came out stable, except those whose energy is only an estimate. Each functional relaxes from the last one's structure, and stops once it's predicted to gain under 8 meV more (16 in r²SCAN, after its first step), so distances may be a few hundredths of an Å off its own minimum, or still the last one's. One k-point can split bonds that should be equal, by as much as 6% for a soft centre in a narrow gap, and so a splitting of that size doesn't show a real distortion. A guest's move off its site may be false too. Orbitals are Kohn–Sham ones at the supercell's one k-point, which misses the band edges, and count from that functional's own valence-band top with no correction for the cell's charge, so they aren't transition levels. The nearest atoms needn't all be bonded.", "host_band_edges_on_r²SCAN's_structure_with_the_mean_potentials_aligned": {"r²SCAN": {"valence_band_top_eV": 0.0, "conduction_band_bottom_eV": 2.92}, "HSE06": {"valence_band_top_eV": -0.57, "conduction_band_bottom_eV": 3.2}}, "r²SCAN": {"moments_and_shares": "within VASP's atomic spheres", "nearest_atoms_of_the_replaced_atom_Å": {"O": [1.89, 1.95, 1.96, 2.01, 2.03, 2.12]}, "by_charge": {"+3": {"is_settled": false, "nearest_atoms_Å": {"O": [1.82, 1.85, 1.86, 1.86, 1.91, 2.29]}, "guest_off_its_site_Å": 0.26, "largest_move_of_a_host_atom_Å": 1.73, "the_cell's_moment_μB": 0, "highest_filled_orbital": {"eV": 0.02, "percent_on_the_guest": 1}, "lowest_empty_orbital": {"eV": 0.68, "percent_on_the_guest": 6}}, "+1": {"is_settled": false, "nearest_atoms_Å": {"O": [1.85, 1.87, 1.87, 1.89, 1.92, 1.93]}, "guest_off_its_site_Å": 0.29, "largest_move_of_a_host_atom_Å": 1.36, "the_cell's_moment_μB": 0, "highest_filled_orbital": {"eV": 0.17, "percent_on_the_guest": 1}, "lowest_empty_orbital": {"eV": 1.29, "percent_on_the_guest": 55}}, "-1": {"is_settled": false, "no_atom_moved_in_this_functional": true, "nearest_atoms_Å": {"O": [1.88, 1.89, 1.9, 1.92, 1.93, 2.0]}, "guest_off_its_site_Å": 0.12, "largest_move_of_a_host_atom_Å": 0.25, "the_cell's_moment_μB": 0, "highest_filled_orbital": {"eV": 0.1, "percent_on_the_guest": 5}, "lowest_empty_orbital": {"eV": 1.3, "percent_on_the_guest": 55}}, "-2": {"is_settled": false, "nearest_atoms_Å": {"O": [1.88, 1.98, 1.98, 1.99, 2.0, 2.03]}, "guest_off_its_site_Å": 0.13, "largest_move_of_a_host_atom_Å": 0.28, "the_cell's_moment_μB": 1, "moment_on_the_guest_μB": 0.95, "highest_filled_orbital": {"eV": 0.55, "percent_on_the_guest": 45}, "lowest_empty_orbital": {"eV": 1.48, "percent_on_the_guest": 50}}, "-3": {"is_settled": false, "nearest_atoms_Å": {"O": [2.02, 2.02, 2.03, 2.04, 2.04, 2.18]}, "guest_off_its_site_Å": 0.06, "the_cell's_moment_μB": 2, "moment_on_the_guest_μB": 1.68, "highest_filled_orbital": {"eV": 0.95, "percent_on_the_guest": 81}, "lowest_empty_orbital": {"eV": 3.25, "percent_on_the_guest": 0}}}}, "HSE06": {"moments_and_shares": "Hirshfeld's and Voronoi's, in our DFT code", "nearest_atoms_of_the_replaced_atom_Å": {"O": [1.88, 1.94, 1.95, 2.01, 2.04, 2.09]}, "by_charge": {"+3": {"is_settled": false, "nearest_atoms_Å": {"O": [1.8, 1.86, 1.86, 1.88, 1.92, 1.93]}, "guest_off_its_site_Å": 0.28, "largest_move_of_a_host_atom_Å": 1.45, "the_cell's_moment_μB": 0, "highest_filled_orbital": {"eV": 0.06, "percent_on_the_guest": 1}, "lowest_empty_orbital": {"eV": 2.01, "percent_on_the_guest": 2}}, "+1": {"is_settled": false, "nearest_atoms_Å": {"O": [1.8, 1.85, 1.87, 1.87, 1.88, 1.92]}, "guest_off_its_site_Å": 0.28, "largest_move_of_a_host_atom_Å": 1.32, "the_cell's_moment_μB": 0, "highest_filled_orbital": {"eV": 0.03, "percent_on_the_guest": 0}, "lowest_empty_orbital": {"eV": 2.45, "percent_on_the_guest": 53}}, "-2": {"is_settled": false, "nearest_atoms_Å": {"O": [1.86, 1.95, 1.98, 2.01, 2.01, 2.05]}, "guest_off_its_site_Å": 0.12, "largest_move_of_a_host_atom_Å": 0.29, "the_cell's_moment_μB": 1, "moment_on_the_guest_μB": 1.0, "highest_filled_orbital": {"eV": 0.04, "percent_on_the_guest": 3}, "lowest_empty_orbital": {"eV": 2.44, "percent_on_the_guest": 47}}, "-3": {"is_settled": false, "nearest_atoms_Å": {"O": [2.04, 2.04, 2.05, 2.06, 2.07, 2.17]}, "guest_off_its_site_Å": 0.05, "largest_move_of_a_host_atom_Å": 0.28, "the_cell's_moment_μB": 2, "moment_on_the_guest_μB": 1.73, "highest_filled_orbital": {"eV": 0.22, "percent_on_the_guest": 21}, "lowest_empty_orbital": {"eV": 4.13, "percent_on_the_guest": 0}}}}}, "structure": {"host": {"relaxed_in": "r²SCAN", "relaxed_by": "our DFT code", "cell": {"a": 25.143, "b": 5.553, "c": 5.558}, "sites": [["Sr", "4a", 0, 0.2478, 0], ["Bi", "8b", 0.1999, 0.2819, 0.0875], ["Ta", "8b", 0.0833, 0.2521, 0.4973], ["O", "4a", 0, 0.2068, 0.4833], ["O", "8b", 0.0675, 0.4914, 0.7453], ["O", "8b", 0.0836, 0.0127, 0.2263], ["O", "8b", 0.1567, 0.317, 0.4776], ["O", "8b", 0.2503, 0.0204, 0.2961]], "starting_structure": "a measured one from the Crystallography Open Database"}, "defect_in_r²SCAN": {"supercell_vectors_Å": [[0.0, 0.0, -11.117], [0.0, 11.105, -5.558], [12.571, -2.776, 0.0]], "the_16_nearest_atoms_from_the_guest_by_charge_Å": {"+3, not settled": [["O", -1.79, -0.33, 0.0], ["O", 0.03, 1.28, -1.33], ["O", -0.21, 1.31, 1.3], ["O", 0.45, -1.18, 1.36], ["O", 0.26, -1.38, -1.3], ["O", 1.77, -0.71, 1.27], ["Sr", -1.81, -0.03, -2.7], ["Sr", -1.86, 2.69, 0.01], ["Sr", -1.88, -0.07, 2.77], ["Sr", -1.86, -2.84, 0.0], ["Ta", 0.3, 2.68, -2.69], ["Ta", 0.19, 2.61, 2.78], ["Ta", 0.27, -2.78, -2.65], ["Bi", 3.23, 0.14, -2.42], ["O", -1.77, -2.55, 2.58], ["O", -3.58, 1.28, 1.4]], "+1, not settled": [["O", 0.46, -1.23, 1.29], ["O", 0.04, 1.34, -1.3], ["O", -1.85, -0.24, -0.05], ["O", -0.21, 1.31, 1.34], ["O", 0.17, -1.36, -1.35], ["O", 1.66, -0.58, 0.79], ["Sr", -1.79, -0.02, -2.7], ["Sr", -1.82, 2.72, 0.03], ["Sr", -1.81, -2.8, 0.01], ["Sr", -1.83, 0.0, 2.82], ["Ta", 0.31, 2.69, -2.69], ["Ta", 0.27, 2.66, 2.78], ["Ta", 0.29, -2.77, -2.67], ["O", -1.7, -2.47, 2.58], ["Ta", -3.98, -0.01, 0.03], ["O", -3.58, 1.3, 1.42]], "-1, not settled": [["O", 1.85, 0.31, -0.05], ["O", -0.28, 1.3, 1.34], ["O", -0.26, 1.34, -1.32], ["O", 0.11, -1.4, 1.31], ["O", 0.11, -1.34, -1.38], ["O", -1.98, -0.28, -0.01], ["Sr", -1.95, -0.05, -2.68], ["Sr", -1.96, 2.72, 0.04], ["Sr", -1.94, -0.05, 2.74], ["Sr", -1.95, -2.77, 0.03], ["Bi", 2.84, 0.11, -2.13], ["Ta", 0.1, 2.69, -2.69], ["Ta", 0.1, 2.68, 2.75], ["Ta", 0.12, -2.77, -2.68], ["Ta", 0.11, -2.75, 2.71], ["Bi", 2.91, 2.5, 0.54]], "-2, not settled": [["O", 1.85, 0.35, -0.05], ["O", -0.28, 1.34, 1.42], ["O", -1.96, -0.28, -0.01], ["O", -0.29, 1.42, -1.37], ["O", 0.14, -1.37, -1.45], ["O", 0.11, -1.51, 1.35], ["Sr", -1.92, -0.05, -2.66], ["Sr", -1.93, 2.71, 0.06], ["Sr", -1.9, -0.07, 2.76], ["Sr", -1.91, -2.77, 0.06], ["Bi", 2.82, 0.12, -2.08], ["Ta", 0.1, 2.7, -2.7], ["Ta", 0.11, 2.67, 2.75], ["Bi", 2.92, 2.48, 0.56], ["Ta", 0.13, -2.78, -2.69], ["Ta", 0.13, -2.78, 2.73]], "-3, not settled": [["O", 0.06, -1.52, 1.33], ["O", -0.36, 1.37, 1.44], ["O", 0.11, -1.37, -1.5], ["O", 2.0, 0.41, -0.05], ["O", -0.33, 1.46, -1.39], ["O", -2.16, -0.28, -0.05], ["Sr", -1.96, -0.02, -2.65], ["Sr", -1.98, 2.7, 0.05], ["Sr", -1.95, -0.04, 2.74], ["Sr", -1.95, -2.75, 0.04], ["Bi", 2.8, 0.15, -2.04], ["Bi", 2.87, 2.42, 0.51], ["Ta", 0.06, 2.68, 2.73], ["Ta", 0.06, 2.71, -2.72], ["Ta", 0.08, -2.77, 2.71], ["Ta", 0.08, -2.77, -2.72]]}}}, "notes": {"on all the methods": ["Charges from +3 to −3 were calculated, in a supercell of 112 atoms whose images lie 11.1 Å apart. There, at one mean-value k-point, away from Γ, VASP relaxed 92 defect structures with PBEsol, and then, with r²SCAN, the best at each charge that the defect held. A relaxation stops, often at its first step in the second functional, once it is predicted to gain under 4 meV more in the first or 8 meV in the second (16 after its first step), and that gain is counted. One that runs out of steps may have up to 50 meV left. The size correction (after Kumagai and Oba) uses a static permittivity of 66 to 85 by axis.", "Every value leaves out spin–orbit coupling, which in r²SCAN narrows the host's gap by 0.02 eV (1%).", "The host was relaxed with its symmetry kept. On a coarser k-mesh that both codes took, VASP's gap with the supercell's PAW files differs from our DFT code's in HSE06 by −0.061 eV (−1.6%), and in DD-RSH-CAM by −0.062 eV (−1.4%). The conduction-band bottom is set by our DFT code's gap, so depths below it from VASP's cells would change by as much against VASP's own.", "DD-RSH-CAM's share of exact exchange comes from the electronic permittivity in r²SCAN, and wasn't made self-consistent. Fitted to the screening in the random-phase approximation on r²SCAN's bands, its inverse range is 1.40 Å⁻¹.", "The search can miss a lower structure. In the quickest 59 settled defects of a random sample, twelve further random starting structures at each charge that they held lowered the least energy at some Fermi level by over 0.1 eV in 8, in r²SCAN's first supercell, and by up to 1.3 eV (26% of that gap). This record's search had no such random structures.", "To scale any error here, 0.1 eV is 2.7% of this crystal's gap in HSE06. The tests and other runs of ours that the methods' notes cite mostly used earlier builds of the programs."], "on r²SCAN": ["The band edges are HSE06's, by our DFT code, 3.8 eV apart, with the top placed by VASP. Aligned by the mean electrostatic potential, HSE06's valence-band top lies 0.57 eV below r²SCAN's, and its conduction-band bottom 0.28 eV above r²SCAN's, whose gap is 2.92 eV with the supercell's settings. Unless it is said below, a deep level stays put while those edges move, so its depth changes by that edge's shift.", "The defect's levels aren't settled, since at a charge of +3 a run didn't finish or didn't settle.", "The study goes on without counting those runs of the defect, so none of the numbers below is settled. As the Fermi level rises through the gap, the defect's charge goes from +3 to +1, then −1, then −2, then −3. (+3/+1) lies 0.77 eV above the valence-band top and 2.99 eV below the conduction-band bottom. It takes more than one electron at once (negative U), and there the charge +2 lies 0.37 eV higher. (+1/−1) lies 1.07 eV above the valence-band top and 2.70 eV below the conduction-band bottom. But one of the defect's orbitals is on the border between those that move with their band edge and those that don't, which leaves its level (+3/+1) unsettled.", "At a charge of −3, with two unpaired electrons and 84% of the atoms' spin on one Ni, it has 6 O at 2.02 to 2.18 Å, where Ta had 6 O at 1.88 to 2.11 Å. At a charge of −2, with one unpaired electron and 73% of the atoms' spin on one Ni, it has 6 O at 1.88 to 2.03 Å, where Ta had 6 O at 1.88 to 2.11 Å. At a charge of −1, it has 6 O at 1.88 to 2.00 Å, where Ta had 6 O at 1.88 to 2.11 Å. At a charge of +1, it has 6 O at 1.85 to 1.93 Å, where Ta had 6 O at 1.88 to 2.11 Å, and lies 0.3 Å off the site, and one O atom has moved 1.4 Å off its site, and two O have formed a bond of 1.45 Å. At a charge of +3, it has 5 O at 1.82 to 1.91 Å, where Ta had 6 O at 1.88 to 2.11 Å (of which 1 O is now 2.29 Å away), and lies 0.3 Å off the site, and one O atom has moved 1.7 Å off its site, and two O have formed a bond of 1.40 Å.", "Formation energy, not settled: 1.49 eV with the Fermi level in mid-gap (0.30 eV at the valence-band top and −4.16 eV at the conduction-band bottom), under the conditions of growth that favour the defect most, with chemical potentials, counted from the elements at 0 K, of −1.31 eV for Ni and −8.88 eV for Ta, in equilibrium with O₂ gas at 1000 K and 1 bar, solid NiO from the Materials Project, solid Bi₂O₃ from the Materials Project and solid Sr₃NiTa₂O₉ from OQMD. Where the energy is below zero, the defect would form until it had moved the Fermi level.", "At a charge of −2 the defect can capture an electron from the conduction-band bottom, which frees 2.05 eV. Its luminescence isn't settled, since its levels aren't, so these numbers are only for information. The atoms then move, by 2.6 amu^½ Å in mass-weighted distance, and give 1.04 eV to phonons, so the emission peaks at 1.01 eV. Of that relaxation, 0.34 eV is the correction for the cell's size, mostly for the ions' polarisation beyond it. The motion and its forces are only those within the cell. By the forces that set off that motion, the phonons' mean energy is 69 meV, and so the Huang–Rhys factor is 15. That makes the band 0.63 eV wide at half its height in the cold, and 0.67 eV at 300 K. The two states' parabolas cross 0.25 eV up, which is the classical barrier to capture without light. Any error in HSE06's gap passes into these energies.", "At a charge of +3 at least one starting structure didn't settle, or moved atoms too far out for this cell, and is left out. Where Ni has a partly filled d or f shell, its levels are less sure, since r²SCAN misplaces such a shell. No sure result came of the search for a distortion that traps a hole at a charge of −1, so a lower state at a charge of 0 may have been missed.", "These further numbers aren't settled. At a charge of 0 the search for a trapped hole found one that is bound by 0.86 eV, but its level reached the gap's other edge, where this method can't follow it. The distortion that traps the hole costs 0.83 eV, so that its light would peak at 2.08 eV.", "The chemical potentials rest on energies at 0 K in r²SCAN, by our DFT code, of the elements, the host and any competing phases, each relaxed within its symmetry and searched for lower magnetic states in small cells. Those phases were picked from lists of known and predicted crystals by earlier calculations and learned potentials' estimates, so one may have been missed. Unmeasured cells that seem to be only the host with a little of the guest weren't counted.", "The potentials depend on a compound of which our lists have no measured structure. If it isn't really so stable, the defect would usually cost less.", "No charge more positive than +3 was calculated, though it may reach one, so a level may be missing, and the formation energy too high.", "Only the nearest neighbours are listed, so longer bonds may be left out."], "on HSE06": ["The defect's levels aren't settled, since at a charge of +3 a run didn't finish or didn't settle. The study goes on without counting those runs of the defect, so none of the numbers below is settled.", "Our DFT code then relaxed the perfect cell and 15 of the defect's structures in HSE06, on the same lattice. The perfect cell's atoms moved by up to 0.07 Å, which gained 0.29 eV, and the defect's structures were given the same moves beforehand. The valence-band top and the gap of 3.76 eV are HSE06's by our DFT code for the crystal's own cell, whose atoms were relaxed likewise, but on a k-mesh and with its symmetry kept. That narrowed the gap by 0.01 eV.", "At each structure's end our DFT code searched for a lower electronic state, with the net spin free. The atoms were held in that search, so it can miss a state that is lower only once they have moved. For the states that count it found none more than 0.03 eV lower.", "At a charge of +2 the defect was also relaxed from the structure and spin that it has in DD-RSH-CAM, which gave no clearly lower state that it holds tightly. At a charge of 0 the defect was also relaxed from the structure and spin that it has in DD-RSH-CAM, which gave no clearly lower state that it holds tightly. At a charge of −1 the defect was also relaxed from the structure and spin that it has in DD-RSH-CAM, which gave no clearly lower state that it holds tightly. At a charge of −2 the defect was also relaxed from the structure and spin that it has in DD-RSH-CAM, which gave no clearly lower state that it holds tightly.", "As the Fermi level rises through the gap, the defect's charge goes from +3 to +1, then −2, then −3. (+3/+1) lies 0.70 eV above the valence-band top and 3.06 eV below the conduction-band bottom. It takes more than one electron at once (negative U), and there the charge +2 lies 0.14 eV higher. (+1/−2) lies 1.06 eV above the valence-band top and 2.70 eV below the conduction-band bottom.", "At a charge of −3, with two unpaired electrons and 87% of the atoms' spin on one Ni, it has 6 O at 2.04 to 2.17 Å, where Ta had 6 O at 1.87 to 2.09 Å. At a charge of −2, with one unpaired electron and 75% of the atoms' spin on one Ni, it has 6 O at 1.86 to 2.05 Å, where Ta had 6 O at 1.87 to 2.09 Å. At a charge of +1, it has 6 O at 1.80 to 1.92 Å, where Ta had 6 O at 1.87 to 2.09 Å, and lies 0.3 Å off the site, and one O atom has moved 1.3 Å off its site, and two O have formed a bond of 1.38 Å. At a charge of +3, it has 6 O at 1.80 to 1.93 Å, where Ta had 6 O at 1.87 to 2.09 Å, and lies 0.3 Å off the site, and one O atom has moved 1.4 Å off its site, and two O have formed a bond of 1.39 Å.", "The defect's own relaxation in HSE06 gained 0.37 eV at +3, 0.41 eV at +2, 0.11 eV at +1, 0.14 eV at 0, 0.11 eV at −1, 0.03 eV at −2 and 0.06 eV at −3.", "At a charge of +1 the defect can capture an electron from the conduction-band bottom, which frees 2.20 eV. Its luminescence isn't settled, since its levels aren't, so these numbers are only for information. The atoms then move, by 7.1 amu^½ Å in mass-weighted distance, and give 0.37 eV to phonons, so the emission peaks at 1.83 eV. Of that relaxation, 0.30 eV is the correction for the cell's size, mostly for the ions' polarisation beyond it. The motion and its forces are only those within the cell. They relax too little within the cell for the phonons' energy to be told from noise, but by a classical estimate the band is 0.32 eV wide at half its height at 300 K. As it came, that energy is 302 meV, for a Huang–Rhys factor of 1.2, which is only for information. The two states' parabolas cross 2.3 eV up, which is the classical barrier to capture without light. Any error in HSE06's gap passes into these energies. This capture is at the level (+1/0), 1.56 eV above the valence-band top and 2.20 eV below the conduction-band bottom. That isn't among the levels above, since the state at a charge of 0 misses being stable by 0.50 eV where it comes nearest. In that state, with one unpaired electron and 83% of the atoms' spin on one O, it has 6 O at 1.82 to 1.93 Å, where Ta had 6 O at 1.87 to 2.09 Å.", "At a charge of +3 at least one starting structure didn't settle, or moved atoms too far out for this cell, and is left out. Where Ni has a partly filled d or f shell, its levels are less sure, since its starting structures and spins come from semilocal functionals, and a hybrid too can misplace such a shell. No sure result came of the search for a distortion that traps a hole at a charge of −1, so a lower state at a charge of 0 may have been missed.", "No charge more positive than +3 was calculated, though it may reach one, so a level may be missing, and the formation energy too high.", "Only the nearest neighbours are listed, so longer bonds may be left out."], "on DD-RSH-CAM": ["The defect's levels aren't settled, since at a charge of +3 a run didn't finish or didn't settle. The study goes on without counting those runs of the defect, so none of the numbers below is settled.", "Our DFT code then relaxed the perfect cell and eleven of the defect's structures in DD-RSH-CAM, on the same lattice. The perfect cell's atoms moved by up to 0.13 Å, which gained 1.07 eV, and the defect's structures were given the same moves beforehand. The valence-band top and the gap of 4.43 eV are DD-RSH-CAM's by our DFT code for the crystal's own cell, whose atoms were relaxed likewise, but on a k-mesh and with its symmetry kept. That narrowed the gap by 0.03 eV. DD-RSH-CAM's share of exact exchange falls from 100% at short range to 19% at long range, which is the inverse of the crystal's electronic permittivity, and is half way between at 0.3 Å. Where a band edge is made of d levels whose shell isn't full, DD-RSH-CAM's gap can be far too wide: by 1 to 3 eV in the monoxides from MnO to NiO (Liu et al., 2020, J. Phys.: Condens. Matter 32, 015502). In our tests it is 0.7 eV too wide in TiO₂, whose shell is empty, and in LiCoO₂, whose cobalt has no moment, it is 6.5 eV where HSE06 gives 4.2.", "At each structure's end our DFT code searched for a lower electronic state, with the net spin free. The atoms were held in that search, so it can miss a state that is lower only once they have moved. At a charge of +3 that search didn't finish. At a charge of +1 that search didn't finish. At a charge of 0 the state that counts is that search's, with five unpaired electrons, and lies 0.52 eV below the state with one unpaired electron from which the search began, which is part of its gain on relaxing. At a charge of −1 the state that counts is that search's, with four unpaired electrons, and lies 0.61 eV below the state with two unpaired electrons from which the search began, which is part of its gain on relaxing. At a charge of −2 the state that counts is that search's, with three unpaired electrons, and lies 0.05 eV below the state with one unpaired electron from which the search began, which is part of its gain on relaxing.", "Its levels in DD-RSH-CAM aren't settled, since not every run finished soundly.", "That puts (+3/+1) 2.99 eV, (+1/−1) 2.70 eV, (−1/−2) 2.34 eV and (−2/−3) 2.05 eV below HSE06's conduction-band bottom.", "These further numbers aren't settled. By DD-RSH-CAM's own states, at +3, +2, +1, 0, −1, −2 and −3, (+2/−2) lies 1.38 eV above the valence-band top, and (−2/−3) lies 1.57 eV above the valence-band top."]}, "run_times": ["HSE06 single point, with a search for lower states, in our DFT code (112 atoms): 26 s on one H200.", "HSE06 relaxation, with a search for lower states, in our DFT code (112 atoms): 28 s on one H100.", "HSE06 band edges of the host in our DFT code (28 atoms): 61 s on 16 vCPUs (AMD EPYC).", "HSE06 relaxation of the host's own cell in our DFT code (28 atoms): 318 s on 8 vCPUs (AMD EPYC).", "HSE06 band edges of the host in our DFT code (28 atoms): 111 s on 8 vCPUs (AMD EPYC).", "HSE06 relaxation, with a search for lower states, in our DFT code, 14 runs (112 atoms): 3,296 to 27,065 s each on 8 vCPUs (Intel Xeon).", "HSE06 relaxation, with a search for lower states, in our DFT code, in which at least one calculation stopped for want of memory, 2 runs (112 atoms): 9,906 to 12,403 s each on 8 vCPUs (AMD EPYC, Intel Xeon).", "DD-RSH-CAM single point, with a search for lower states, in our DFT code (112 atoms): 41 s on one H200.", "DD-RSH-CAM relaxation, with a search for lower states, in our DFT code (112 atoms): 42 s on one H100.", "DD-RSH-CAM band edges of the host in our DFT code (28 atoms): 129 s on 16 vCPUs (AMD EPYC).", "DD-RSH-CAM relaxation of the host's own cell in our DFT code (28 atoms): 524 s on 8 vCPUs (AMD EPYC).", "DD-RSH-CAM band edges of the host in our DFT code (28 atoms): 783 s on 8 vCPUs (Intel Xeon).", "DD-RSH-CAM relaxation, with a search for lower states, in our DFT code, in which at least one calculation stopped for want of memory, 3 runs (112 atoms): 11,205 to 17,896 s each on 8 vCPUs (Intel Xeon).", "DD-RSH-CAM relaxation, with a search for lower states, in our DFT code, which ended unfinished, 2 runs: 21,603 to 21,606 s each on 8 vCPUs (Intel Xeon).", "a run of a supercell in our DFT code, with no result as it ran out of memory, 5 runs: 7,191 to 15,593 s each on 8 vCPUs (Intel Xeon).", "DD-RSH-CAM relaxation, with a search for lower states, in our DFT code, 5 runs (112 atoms): 4,481 to 10,687 s each on 32 vCPUs (AMD EPYC).", "DD-RSH-CAM relaxation, with a search for lower states, in our DFT code, 2 runs (112 atoms): 10,045 to 23,805 s each on 8 vCPUs (Intel Xeon).", "HSE06 single point, with a search for lower states, in our DFT code (112 atoms): 1,636 s on 8 vCPUs (AMD EPYC)."]}